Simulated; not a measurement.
{"material": "amorphous Ba₀.₉Ga₀.₁O₁.₀₅ on 4H-SiC", "family": "amorphous insulators on GaN and silicon carbide", "design": {"channel": "4H-SiC", "host": "Ba", "guest": "Ga", "share": 0.1, "nitrogen": 0}, "what": "one periodic stack of amorphous Ba₀.₉Ga₀.₁O₁.₀₅ and 4H-SiC(0001), with two interfaces", "formula": "Ba37Ga4C120H24O55Si120", "method": "Quenched from the melt with the learned potential PET-MAD, and partly relaxed in r²SCAN with the channel's inner planes held. The barriers use this stack's line-up, HSE06 edges for the channel, and dielectric-dependent PBE0 edges for the vibrating glass. The channel is two mirrored halves, whose backs are capped with hydrogen and face each other across a gap.", "check_against_measurements": {"summary": "Barriers for holes were compared with 18 photoemission values from three groups, mostly of simple oxides on GaN. A change of insulator within one group's values was 0.63 eV off, against 1.03 eV for predicting no change, but among the metal oxides alone it was hardly better than predicting no change. Barriers for electrons failed the same check (1.6 eV off, no better than no change), and oxynitrides, the interface's own dipole and the other properties are unchecked.", "properties": {"barrier for holes": {"bar": "missed, with an error in a change of 0.63 eV, where 0.5 was allowed and predicting no change gives 1.03", "least_change_taken_as_resolved": "0.65 eV"}}, "failed": {"barrier for electrons": "an error in a change of 1.63 eV, against a bar of 0.50 and 1.60 for predicting no change"}}, "known_limit": "Against 12 measured cases on GaN and SiC, ten of this method's conduction edges were within about 0.8 eV, as often high as low. MgO's was about 3 eV too low, and that of an oxide of Al and Ti 1.5 eV too high. So a change in the barrier for electrons between insulators was no better than predicting none.", "caveats": ["By our own rule, a cell is partly crystallised if its cations' strongest Bragg peak is over half a perfect crystal's. Glassy ones have 0.15 to 0.4 of it, and some lie between.", "The hybrid's gaps of these glasses can miss those of real films by about 2 eV either way. Silica's is 9.9 eV against a measured 8.9 (Afanas'ev and Stesmans, 2000), and MgO's barriers on GaN are 2.3 eV for holes and 0.1 for electrons, against a measured 1.2 and 2.8 (Supardan and colleagues, 2019)."], "quench_ps": 13.8, "partly_crystallised": false, "strongest_bragg_peak_of_the_cations": 0.268, "barriers_ev": {"electrons": -1.378, "holes": 2.181}, "r2scan_gap_at_one_k_point_ev": 0.344, "largest_force_left_ev_angstrom": 0.684, "structure_from_learned_potential": {"lattice_angstrom": [[9.228, 5.328, 0.0], [-9.228, 5.328, 0.0], [0.0, 0.0, 54.398]], "sites_fractional": [["Si", 0.9988, 0.503, 0.5061], ["Si", 0.1677, 0.8431, 0.5039], ["Si", 0.0016, 0.0049, 0.5051], ["Si", 0.1732, 0.3376, 0.5063], ["Si", 0.3308, 0.6701, 0.5049], ["Si", 0.3339, 0.1696, 0.5008], ["Si", 0.5083, 0.4997, 0.5049], ["Si", 0.6633, 0.8309, 0.5058], ["Si", 0.498, 0.9981, 0.5021], ["Si", 0.6684, 0.332, 0.5019], ["Si", 0.8377, 0.6734, 0.5047], ["Si", 0.8304, 0.1631, 0.5052], ["C", 0.1643, 0.6696, 0.4931], ["C", 0.3347, 0.0025, 0.4908], ["C", 0.1667, 0.1707, 0.4922], ["C", 0.338, 0.5034, 0.4938], ["C", 0.499, 0.8323, 0.4925], ["C", 0.5031, 0.3349, 0.491], ["C", 0.6688, 0.6687, 0.4928], ["C", 0.8314, 0.9983, 0.4933], ["C", 0.6674, 0.1649, 0.4915], ["C", 0.8345, 0.5025, 0.4928], ["C", 0.0009, 0.8388, 0.4922], ["C", 0.0015, 0.3348, 0.4944], ["Si", 0.1658, 0.6668, 0.4582], ["Si", 0.3332, 0.9999, 0.4568], ["Si", 0.1657, 0.1674, 0.4576], ["Si", 0.334, 0.5005, 0.4585], ["Si", 0.5, 0.8326, 0.4577], ["Si", 0.5008, 0.3342, 0.4569], ["Si", 0.667, 0.6674, 0.4581], ["Si", 0.8327, 0.9992, 0.4583], ["Si", 0.6671, 0.1661, 0.4572], ["Si", 0.8341, 0.5009, 0.4579], ["Si", 0.9998, 0.8344, 0.4578], ["Si", 0.0005, 0.3337, 0.4587], ["C", 0.1667, 0.5, 0.446], ["C", 0.3333, 0.8333, 0.446], ["C", 0.1667, 1.0, 0.446], ["C", 0.3333, 0.3333, 0.446], ["C", 0.5, 0.6667, 0.446], ["C", 0.5, 0.1667, 0.446], ["C", 0.6667, 0.5, 0.446], ["C", 0.8333, 0.8333, 0.446], ["C", 0.6667, 1.0, 0.446], ["C", 0.8333, 0.3333, 0.446], ["C", 0.0, 0.6667, 0.446], ["C", 0.0, 0.1667, 0.446], ["Si", 0.1667, 0.5, 0.4112], ["Si", 0.3333, 0.8333, 0.4112], ["Si", 0.1667, 1.0, 0.4112], ["Si", 0.3333, 0.3333, 0.4112], ["Si", 0.5, 0.6667, 0.4112], ["Si", 0.5, 0.1667, 0.4112], ["Si", 0.6667, 0.5, 0.4112], ["Si", 0.8333, 0.8333, 0.4112], ["Si", 0.6667, 1.0, 0.4112], ["Si", 0.8333, 0.3333, 0.4112], ["Si", 0.0, 0.6667, 0.4112], ["Si", 0.0, 0.1667, 0.4112], ["C", 0.1667, 0.6667, 0.3996], ["C", 0.3333, 0.0, 0.3996], ["C", 0.1667, 0.1667, 0.3996], ["C", 0.3333, 0.5, 0.3996], ["C", 0.5, 0.8333, 0.3996], ["C", 0.5, 0.3333, 0.3996], ["C", 0.6667, 0.6667, 0.3996], ["C", 0.8333, 0.0, 0.3996], ["C", 0.6667, 0.1667, 0.3996], ["C", 0.8333, 0.5, 0.3996], ["C", 0.0, 0.8333, 0.3996], ["C", 0.0, 0.3333, 0.3996], ["Si", 0.1667, 0.6667, 0.3649], ["Si", 0.3333, 0.0, 0.3649], ["Si", 0.1667, 0.1667, 0.3649], ["Si", 0.3333, 0.5, 0.3649], ["Si", 0.5, 0.8333, 0.3649], ["Si", 0.5, 0.3333, 0.3649], ["Si", 0.6667, 0.6667, 0.3649], ["Si", 0.8333, 0.0, 0.3649], ["Si", 0.6667, 0.1667, 0.3649], ["Si", 0.8333, 0.5, 0.3649], ["Si", 0.0, 0.8333, 0.3649], ["Si", 0.0, 0.3333, 0.3649], ["C", 1.0, 0.5, 0.3534], ["C", 0.1667, 0.8333, 0.3534], ["C", 0.0, 0.0, 0.3534], ["C", 0.1667, 0.3333, 0.3534], ["C", 0.3333, 0.6667, 0.3534], ["C", 0.3333, 0.1667, 0.3534], ["C", 0.5, 0.5, 0.3534], ["C", 0.6667, 0.8333, 0.3534], ["C", 0.5, 1.0, 0.3534], ["C", 0.6667, 0.3333, 0.3534], ["C", 0.8333, 0.6667, 0.3534], ["C", 0.8333, 0.1667, 0.3534], ["Si", 1.0, 0.5, 0.3186], ["Si", 0.1667, 0.8333, 0.3186], ["Si", 0.0, 0.0, 0.3186], ["Si", 0.1667, 0.3333, 0.3186], ["Si", 0.3333, 0.6667, 0.3186], ["Si", 0.3333, 0.1667, 0.3186], ["Si", 0.5, 0.5, 0.3186], ["Si", 0.6667, 0.8333, 0.3186], ["Si", 0.5, 1.0, 0.3186], ["Si", 0.6667, 0.3333, 0.3186], ["Si", 0.8333, 0.6667, 0.3186], ["Si", 0.8333, 0.1667, 0.3186], ["C", 0.1667, 0.6667, 0.307], ["C", 0.3333, 0.0, 0.307], ["C", 0.1667, 0.1667, 0.307], ["C", 0.3333, 0.5, 0.307], ["C", 0.5, 0.8333, 0.307], ["C", 0.5, 0.3333, 0.307], ["C", 0.6667, 0.6667, 0.307], ["C", 0.8333, 0.0, 0.307], ["C", 0.6667, 0.1667, 0.307], ["C", 0.8333, 0.5, 0.307], ["C", 0.0, 0.8333, 0.307], ["C", 0.0, 0.3333, 0.307], ["H", 0.1667, 0.6667, 0.2874], ["H", 0.3333, 0.0, 0.2874], ["H", 0.1667, 0.1667, 0.2874], ["H", 0.3333, 0.5, 0.2874], ["H", 0.5, 0.8333, 0.2874], ["H", 0.5, 0.3333, 0.2874], ["H", 0.6667, 0.6667, 0.2874], ["H", 0.8333, 0.0, 0.2874], ["H", 0.6667, 0.1667, 0.2874], ["H", 0.8333, 0.5, 0.2874], ["H", 0.0, 0.8333, 0.2874], ["H", 0.0, 0.3333, 0.2874], ["Si", 0.0051, 0.4971, 0.9979], ["Si", 0.1691, 0.8331, 0.9975], ["Si", 0.9983, 0.9982, 0.9974], ["Si", 0.1718, 0.3352, 0.998], ["Si", 0.3357, 0.6665, 0.0083], ["Si", 0.335, 0.1687, 0.9977], ["Si", 0.507, 0.5036, 0.9987], ["Si", 0.6646, 0.8359, 0.999], ["Si", 0.4955, 0.9996, 0.999], ["Si", 0.6664, 0.3362, 0.9985], ["Si", 0.8358, 0.6688, 0.0074], ["Si", 0.837, 0.1661, 0.998], ["C", 0.1673, 0.6665, 0.0112], ["C", 0.3305, 0.9997, 0.011], ["C", 0.166, 0.1657, 0.0102], ["C", 0.3385, 0.5006, 0.0119], ["C", 0.5007, 0.8358, 0.0126], ["C", 0.5012, 0.3354, 0.0111], ["C", 0.6692, 0.6704, 0.0119], ["C", 0.8332, 0.9986, 0.0109], ["C", 0.6673, 0.1677, 0.0102], ["C", 0.8376, 0.5008, 0.0111], ["C", 0.0043, 0.8349, 0.0113], ["C", 0.0033, 0.3335, 0.0109], ["Si", 0.1659, 0.6668, 0.0466], ["Si", 0.3328, 0.0006, 0.0455], ["Si", 0.1658, 0.1663, 0.0451], ["Si", 0.3338, 0.4982, 0.0468], ["Si", 0.5013, 0.8354, 0.0472], ["Si", 0.4997, 0.3328, 0.0456], ["Si", 0.6665, 0.6674, 0.0468], ["Si", 0.834, 0.0006, 0.0455], ["Si", 0.6664, 0.1669, 0.0452], ["Si", 0.8337, 0.4984, 0.0465], ["Si", 0.0022, 0.8356, 0.0465], ["Si", 0.0004, 0.3326, 0.0454], ["C", 0.1667, 0.5, 0.0578], ["C", 0.3333, 0.8333, 0.0578], ["C", 0.1667, 1.0, 0.0578], ["C", 0.3333, 0.3333, 0.0578], ["C", 0.5, 0.6667, 0.0578], ["C", 0.5, 0.1667, 0.0578], ["C", 0.6667, 0.5, 0.0578], ["C", 0.8333, 0.8333, 0.0578], ["C", 0.6667, 1.0, 0.0578], ["C", 0.8333, 0.3333, 0.0578], ["C", 0.0, 0.6667, 0.0578], ["C", 0.0, 0.1667, 0.0578], ["Si", 0.1667, 0.5, 0.0926], ["Si", 0.3333, 0.8333, 0.0926], ["Si", 0.1667, 1.0, 0.0926], ["Si", 0.3333, 0.3333, 0.0926], ["Si", 0.5, 0.6667, 0.0926], ["Si", 0.5, 0.1667, 0.0926], ["Si", 0.6667, 0.5, 0.0926], ["Si", 0.8333, 0.8333, 0.0926], ["Si", 0.6667, 1.0, 0.0926], ["Si", 0.8333, 0.3333, 0.0926], ["Si", 0.0, 0.6667, 0.0926], ["Si", 0.0, 0.1667, 0.0926], ["C", 0.1667, 0.6667, 0.1042], ["C", 0.3333, 0.0, 0.1042], ["C", 0.1667, 0.1667, 0.1042], ["C", 0.3333, 0.5, 0.1042], ["C", 0.5, 0.8333, 0.1042], ["C", 0.5, 0.3333, 0.1042], ["C", 0.6667, 0.6667, 0.1042], ["C", 0.8333, 0.0, 0.1042], ["C", 0.6667, 0.1667, 0.1042], ["C", 0.8333, 0.5, 0.1042], ["C", 0.0, 0.8333, 0.1042], ["C", 0.0, 0.3333, 0.1042], ["Si", 0.1667, 0.6667, 0.1389], ["Si", 0.3333, 0.0, 0.1389], ["Si", 0.1667, 0.1667, 0.1389], ["Si", 0.3333, 0.5, 0.1389], ["Si", 0.5, 0.8333, 0.1389], ["Si", 0.5, 0.3333, 0.1389], ["Si", 0.6667, 0.6667, 0.1389], ["Si", 0.8333, 0.0, 0.1389], ["Si", 0.6667, 0.1667, 0.1389], ["Si", 0.8333, 0.5, 0.1389], ["Si", 0.0, 0.8333, 0.1389], ["Si", 0.0, 0.3333, 0.1389], ["C", 1.0, 0.5, 0.1503], ["C", 0.1667, 0.8333, 0.1503], ["C", 0.0, 0.0, 0.1503], ["C", 0.1667, 0.3333, 0.1503], ["C", 0.3333, 0.6667, 0.1503], ["C", 0.3333, 0.1667, 0.1503], ["C", 0.5, 0.5, 0.1503], ["C", 0.6667, 0.8333, 0.1503], ["C", 0.5, 1.0, 0.1503], ["C", 0.6667, 0.3333, 0.1503], ["C", 0.8333, 0.6667, 0.1503], ["C", 0.8333, 0.1667, 0.1503], ["Si", 1.0, 0.5, 0.1851], ["Si", 0.1667, 0.8333, 0.1851], ["Si", 0.0, 0.0, 0.1851], ["Si", 0.1667, 0.3333, 0.1851], ["Si", 0.3333, 0.6667, 0.1851], ["Si", 0.3333, 0.1667, 0.1851], ["Si", 0.5, 0.5, 0.1851], ["Si", 0.6667, 0.8333, 0.1851], ["Si", 0.5, 1.0, 0.1851], ["Si", 0.6667, 0.3333, 0.1851], ["Si", 0.8333, 0.6667, 0.1851], ["Si", 0.8333, 0.1667, 0.1851], ["C", 0.1667, 0.6667, 0.1967], ["C", 0.3333, 0.0, 0.1967], ["C", 0.1667, 0.1667, 0.1967], ["C", 0.3333, 0.5, 0.1967], ["C", 0.5, 0.8333, 0.1967], ["C", 0.5, 0.3333, 0.1967], ["C", 0.6667, 0.6667, 0.1967], ["C", 0.8333, 0.0, 0.1967], ["C", 0.6667, 0.1667, 0.1967], ["C", 0.8333, 0.5, 0.1967], ["C", 0.0, 0.8333, 0.1967], ["C", 0.0, 0.3333, 0.1967], ["H", 0.1667, 0.6667, 0.2164], ["H", 0.3333, 0.0, 0.2164], ["H", 0.1667, 0.1667, 0.2164], ["H", 0.3333, 0.5, 0.2164], ["H", 0.5, 0.8333, 0.2164], ["H", 0.5, 0.3333, 0.2164], ["H", 0.6667, 0.6667, 0.2164], ["H", 0.8333, 0.0, 0.2164], ["H", 0.6667, 0.1667, 0.2164], ["H", 0.8333, 0.5, 0.2164], ["H", 0.0, 0.8333, 0.2164], ["H", 0.0, 0.3333, 0.2164], ["O", 0.5968, 0.3971, 0.616], ["Ba", 0.8573, 0.573, 0.9435], ["Ga", 0.5904, 0.2328, 0.604], ["Ba", 0.7427, 0.4921, 0.5643], ["O", 0.9858, 0.1184, 0.6789], ["O", 0.6524, 0.805, 0.7355], ["O", 0.5281, 0.4898, 0.5345], ["Ba", 0.5184, 0.682, 0.8823], ["Ba", 0.79, 0.8821, 0.9347], ["O", 0.8288, 0.3184, 0.6585], ["O", 0.8819, 0.4242, 0.9102], ["Ba", 0.5471, 0.9267, 0.8274], ["O", 0.8608, 0.7466, 0.6543], ["O", 0.8662, 0.5158, 0.8411], ["O", 0.6859, 0.1395, 0.7947], ["Ba", 0.9024, 0.54, 0.6282], ["Ba", 0.0397, 0.3229, 0.9341], ["O", 0.5386, 0.09, 0.627], ["Ba", 0.4143, 0.8251, 0.6403], ["Ba", 0.5593, 0.2555, 0.663], ["O", 0.6338, 0.8255, 0.9704], ["Ba", 0.2021, 0.1516, 0.5666], ["O", 0.587, 0.9296, 0.9086], ["O", 0.9589, 0.7199, 0.788], ["Ba", 0.8051, 0.1165, 0.6309], ["Ba", 0.6242, 0.9924, 0.569], ["O", 0.5636, 0.0727, 0.8651], ["Ba", 0.6125, 0.6288, 0.6312], ["O", 0.6602, 0.3125, 0.5321], ["Ba", 0.0592, 0.931, 0.629], ["Ba", 0.0964, 0.7231, 0.6895], ["O", 0.1514, 0.6608, 0.6461], ["O", 0.9911, 0.5056, 0.5364], ["O", 0.9682, 0.0869, 0.9091], ["O", 0.5934, 0.1771, 0.7089], ["O", 0.8476, 0.683, 0.5344], ["Ba", 0.9836, 0.3112, 0.5639], ["O", 0.0127, 0.5036, 0.9687], ["Ba", 0.6818, 0.3805, 0.8817], ["O", 0.188, 0.3425, 0.5366], ["O", 0.4697, 0.1627, 0.9098], ["Ba", 0.6521, 0.1595, 0.9411], ["Ga", 0.4625, 0.9995, 0.8943], ["Ba", 0.9009, 0.764, 0.8338], ["Ba", 0.4212, 0.3889, 0.9341], ["O", 0.5749, 0.7854, 0.5994], ["O", 0.9871, 0.0851, 0.6005], ["O", 0.0004, 0.8644, 0.7205], ["Ba", 0.7773, 0.8637, 0.6896], ["O", 0.3435, 0.1764, 0.5308], ["Ba", 0.8693, 0.2643, 0.7008], ["Ga", 0.4543, 0.994, 0.6992], ["O", 0.202, 0.3602, 0.9693], ["Ba", 0.5767, 0.9731, 0.7577], ["O", 0.4896, 0.0008, 0.5325], ["O", 0.0098, 0.0204, 0.5349], ["O", 0.4648, 0.1521, 0.5769], ["O", 0.6476, 0.8209, 0.5359], ["O", 0.9891, 0.9709, 0.9683], ["O", 0.7362, 0.8552, 0.8483], ["O", 0.3433, 0.1735, 0.9684], ["Ba", 0.4047, 0.6618, 0.7093], ["O", 0.3507, 0.8152, 0.7867], ["O", 0.55, 0.9129, 0.6822], ["O", 0.3139, 0.6764, 0.8458], ["O", 0.1762, 0.8729, 0.5331], ["Ba", 0.8251, 0.0828, 0.875], ["O", 0.478, 0.9782, 0.9701], ["Ba", 0.8495, 0.8561, 0.5672], ["Ba", 0.1377, 0.6086, 0.8838], ["O", 0.3167, 0.0093, 0.6782], ["O", 0.3233, 0.679, 0.5348], ["Ba", 0.4318, 0.5903, 0.5618], ["Ba", 0.1632, 0.4295, 0.6582], ["Ba", 0.1563, 0.7259, 0.5639], ["O", 0.8461, 0.1633, 0.9688], ["O", 0.1237, 0.5007, 0.6992], ["Ba", 0.2014, 0.0044, 0.9349], ["O", 0.968, 0.7415, 0.5946], ["O", 0.1578, 0.8147, 0.9682], ["O", 0.2882, 0.538, 0.9108], ["O", 0.5268, 0.5287, 0.97], ["Ba", 0.8039, 0.7138, 0.7503], ["Ba", 0.1747, 0.1024, 0.7033], ["Ba", 0.3607, 0.7382, 0.9451], ["O", 0.4312, 0.584, 0.6644], ["Ba", 0.1758, 0.6062, 0.8114], ["O", 0.7775, 0.2796, 0.5941], ["Ba", 0.1912, 0.8693, 0.7627], ["Ba", 0.7579, 0.3818, 0.8028], ["O", 0.8149, 0.1508, 0.535], ["Ga", 0.4907, 0.1626, 0.5437], ["O", 0.28, 0.8498, 0.904], ["O", 0.6534, 0.5746, 0.9072], ["O", 0.339, 0.8641, 0.7236], ["O", 0.6801, 0.3603, 0.9693]]}, "structure_after_r2scan": {"lattice_angstrom": [[9.228, 5.328, 0.0], [-9.228, 5.328, 0.0], [0.0, 0.0, 54.398]], "sites_fractional": [["Si", 0.9958, 0.4971, 0.5057], ["Si", 0.1666, 0.843, 0.5042], ["Si", 0.9968, 0.0014, 0.5042], ["Si", 0.17, 0.3335, 0.506], ["Si", 0.3317, 0.6696, 0.5052], ["Si", 0.333, 0.1697, 0.5008], ["Si", 0.5089, 0.4996, 0.5045], ["Si", 0.662, 0.8287, 0.5047], ["Si", 0.4962, 0.9968, 0.5011], ["Si", 0.6667, 0.3302, 0.5012], ["Si", 0.8373, 0.6701, 0.5042], ["Si", 0.8249, 0.1581, 0.5046], ["C", 0.1633, 0.6682, 0.4941], ["C", 0.3324, 0.0018, 0.4908], ["C", 0.1645, 0.1677, 0.4923], ["C", 0.3366, 0.5018, 0.4943], ["C", 0.4976, 0.8309, 0.4921], ["C", 0.5018, 0.3341, 0.4909], ["C", 0.6692, 0.6673, 0.4925], ["C", 0.8289, 0.9962, 0.4926], ["C", 0.665, 0.1635, 0.491], ["C", 0.8335, 0.5, 0.4926], ["C", 0.9998, 0.8367, 0.4922], ["C", 0.9986, 0.3304, 0.4945], ["Si", 0.1657, 0.6667, 0.4584], ["Si", 0.3326, 0.9998, 0.4568], ["Si", 0.1656, 0.1669, 0.4575], ["Si", 0.334, 0.5004, 0.4585], ["Si", 0.4996, 0.8323, 0.4575], ["Si", 0.5005, 0.3341, 0.4568], ["Si", 0.6673, 0.667, 0.4578], ["Si", 0.8323, 0.9989, 0.4579], ["Si", 0.6668, 0.1658, 0.4569], ["Si", 0.8338, 0.5004, 0.4576], ["Si", 0.9998, 0.834, 0.4577], ["Si", 0.9999, 0.3327, 0.4585], ["C", 0.1667, 0.5, 0.446], ["C", 0.3333, 0.8333, 0.446], ["C", 0.1667, 1.0, 0.446], ["C", 0.3333, 0.3333, 0.446], ["C", 0.5, 0.6667, 0.446], ["C", 0.5, 0.1667, 0.446], ["C", 0.6667, 0.5, 0.446], ["C", 0.8333, 0.8333, 0.446], ["C", 0.6667, 1.0, 0.446], ["C", 0.8333, 0.3333, 0.446], ["C", 0.0, 0.6667, 0.446], ["C", 0.0, 0.1667, 0.446], ["Si", 0.1667, 0.5, 0.4112], ["Si", 0.3333, 0.8333, 0.4112], ["Si", 0.1667, 1.0, 0.4112], ["Si", 0.3333, 0.3333, 0.4112], ["Si", 0.5, 0.6667, 0.4112], ["Si", 0.5, 0.1667, 0.4112], ["Si", 0.6667, 0.5, 0.4112], ["Si", 0.8333, 0.8333, 0.4112], ["Si", 0.6667, 1.0, 0.4112], ["Si", 0.8333, 0.3333, 0.4112], ["Si", 0.0, 0.6667, 0.4112], ["Si", 0.0, 0.1667, 0.4112], ["C", 0.1667, 0.6667, 0.3996], ["C", 0.3333, 0.0, 0.3996], ["C", 0.1667, 0.1667, 0.3996], ["C", 0.3333, 0.5, 0.3996], ["C", 0.5, 0.8333, 0.3996], ["C", 0.5, 0.3333, 0.3996], ["C", 0.6667, 0.6667, 0.3996], ["C", 0.8333, 0.0, 0.3996], ["C", 0.6667, 0.1667, 0.3996], ["C", 0.8333, 0.5, 0.3996], ["C", 0.0, 0.8333, 0.3996], ["C", 0.0, 0.3333, 0.3996], ["Si", 0.1667, 0.6667, 0.3649], ["Si", 0.3333, 0.0, 0.3649], ["Si", 0.1667, 0.1667, 0.3649], ["Si", 0.3333, 0.5, 0.3649], ["Si", 0.5, 0.8333, 0.3649], ["Si", 0.5, 0.3333, 0.3649], ["Si", 0.6667, 0.6667, 0.3649], ["Si", 0.8333, 0.0, 0.3649], ["Si", 0.6667, 0.1667, 0.3649], ["Si", 0.8333, 0.5, 0.3649], ["Si", 0.0, 0.8333, 0.3649], ["Si", 0.0, 0.3333, 0.3649], ["C", 1.0, 0.5, 0.3534], ["C", 0.1667, 0.8333, 0.3534], ["C", 0.0, 0.0, 0.3534], ["C", 0.1667, 0.3333, 0.3534], ["C", 0.3333, 0.6667, 0.3534], ["C", 0.3333, 0.1667, 0.3534], ["C", 0.5, 0.5, 0.3534], ["C", 0.6667, 0.8333, 0.3534], ["C", 0.5, 1.0, 0.3534], ["C", 0.6667, 0.3333, 0.3534], ["C", 0.8333, 0.6667, 0.3534], ["C", 0.8333, 0.1667, 0.3534], ["Si", 1.0, 0.5, 0.3186], ["Si", 0.1667, 0.8333, 0.3186], ["Si", 0.0, 0.0, 0.3186], ["Si", 0.1667, 0.3333, 0.3186], ["Si", 0.3333, 0.6667, 0.3186], ["Si", 0.3333, 0.1667, 0.3186], ["Si", 0.5, 0.5, 0.3186], ["Si", 0.6667, 0.8333, 0.3186], ["Si", 0.5, 1.0, 0.3186], ["Si", 0.6667, 0.3333, 0.3186], ["Si", 0.8333, 0.6667, 0.3186], ["Si", 0.8333, 0.1667, 0.3186], ["C", 0.1667, 0.6667, 0.307], ["C", 0.3333, 0.0, 0.307], ["C", 0.1667, 0.1667, 0.307], ["C", 0.3333, 0.5, 0.307], ["C", 0.5, 0.8333, 0.307], ["C", 0.5, 0.3333, 0.307], ["C", 0.6667, 0.6667, 0.307], ["C", 0.8333, 0.0, 0.307], ["C", 0.6667, 0.1667, 0.307], ["C", 0.8333, 0.5, 0.307], ["C", 0.0, 0.8333, 0.307], ["C", 0.0, 0.3333, 0.307], ["H", 0.1667, 0.6667, 0.2874], ["H", 0.3333, 0.0, 0.2874], ["H", 0.1667, 0.1667, 0.2874], ["H", 0.3333, 0.5, 0.2874], ["H", 0.5, 0.8333, 0.2874], ["H", 0.5, 0.3333, 0.2874], ["H", 0.6667, 0.6667, 0.2874], ["H", 0.8333, 0.0, 0.2874], ["H", 0.6667, 0.1667, 0.2874], ["H", 0.8333, 0.5, 0.2874], ["H", 0.0, 0.8333, 0.2874], ["H", 0.0, 0.3333, 0.2874], ["Si", 0.0051, 0.4959, 0.9987], ["Si", 0.1665, 0.8301, 0.9985], ["Si", 0.9998, 0.9977, 0.9973], ["Si", 0.1711, 0.3352, 0.9983], ["Si", 0.3342, 0.6655, 0.0096], ["Si", 0.3353, 0.1686, 0.998], ["Si", 0.5048, 0.5033, 0.9993], ["Si", 0.6668, 0.8359, 0.999], ["Si", 0.4923, 0.9956, 0.9985], ["Si", 0.6649, 0.3342, 0.9979], ["Si", 0.8348, 0.6682, 0.0076], ["Si", 0.8372, 0.1652, 0.9978], ["C", 0.166, 0.6649, 0.012], ["C", 0.33, 0.9989, 0.0109], ["C", 0.1664, 0.1657, 0.01], ["C", 0.3366, 0.4993, 0.0123], ["C", 0.501, 0.8345, 0.0123], ["C", 0.5011, 0.335, 0.0109], ["C", 0.6681, 0.6695, 0.012], ["C", 0.8345, 0.9988, 0.0106], ["C", 0.6655, 0.165, 0.0094], ["C", 0.8359, 0.4993, 0.0107], ["C", 0.0031, 0.8342, 0.0115], ["C", 0.0022, 0.3317, 0.0109], ["Si", 0.1656, 0.6664, 0.047], ["Si", 0.3328, 0.0005, 0.0455], ["Si", 0.1657, 0.1661, 0.045], ["Si", 0.3334, 0.4979, 0.0471], ["Si", 0.5014, 0.8355, 0.0471], ["Si", 0.4998, 0.3327, 0.0455], ["Si", 0.6667, 0.6673, 0.0469], ["Si", 0.8343, 0.0005, 0.0453], ["Si", 0.6659, 0.1664, 0.0449], ["Si", 0.8333, 0.4984, 0.0464], ["Si", 0.0016, 0.8352, 0.0466], ["Si", 1.0, 0.3319, 0.0455], ["C", 0.1667, 0.5, 0.0578], ["C", 0.3333, 0.8333, 0.0578], ["C", 0.1667, 1.0, 0.0578], ["C", 0.3333, 0.3333, 0.0578], ["C", 0.5, 0.6667, 0.0578], ["C", 0.5, 0.1667, 0.0578], ["C", 0.6667, 0.5, 0.0578], ["C", 0.8333, 0.8333, 0.0578], ["C", 0.6667, 1.0, 0.0578], ["C", 0.8333, 0.3333, 0.0578], ["C", 0.0, 0.6667, 0.0578], ["C", 0.0, 0.1667, 0.0578], ["Si", 0.1667, 0.5, 0.0926], ["Si", 0.3333, 0.8333, 0.0926], ["Si", 0.1667, 1.0, 0.0926], ["Si", 0.3333, 0.3333, 0.0926], ["Si", 0.5, 0.6667, 0.0926], ["Si", 0.5, 0.1667, 0.0926], ["Si", 0.6667, 0.5, 0.0926], ["Si", 0.8333, 0.8333, 0.0926], ["Si", 0.6667, 1.0, 0.0926], ["Si", 0.8333, 0.3333, 0.0926], ["Si", 0.0, 0.6667, 0.0926], ["Si", 0.0, 0.1667, 0.0926], ["C", 0.1667, 0.6667, 0.1042], ["C", 0.3333, 0.0, 0.1042], ["C", 0.1667, 0.1667, 0.1042], ["C", 0.3333, 0.5, 0.1042], ["C", 0.5, 0.8333, 0.1042], ["C", 0.5, 0.3333, 0.1042], ["C", 0.6667, 0.6667, 0.1042], ["C", 0.8333, 0.0, 0.1042], ["C", 0.6667, 0.1667, 0.1042], ["C", 0.8333, 0.5, 0.1042], ["C", 0.0, 0.8333, 0.1042], ["C", 0.0, 0.3333, 0.1042], ["Si", 0.1667, 0.6667, 0.1389], ["Si", 0.3333, 0.0, 0.1389], ["Si", 0.1667, 0.1667, 0.1389], ["Si", 0.3333, 0.5, 0.1389], ["Si", 0.5, 0.8333, 0.1389], ["Si", 0.5, 0.3333, 0.1389], ["Si", 0.6667, 0.6667, 0.1389], ["Si", 0.8333, 0.0, 0.1389], ["Si", 0.6667, 0.1667, 0.1389], ["Si", 0.8333, 0.5, 0.1389], ["Si", 0.0, 0.8333, 0.1389], ["Si", 0.0, 0.3333, 0.1389], ["C", 1.0, 0.5, 0.1503], ["C", 0.1667, 0.8333, 0.1503], ["C", 0.0, 0.0, 0.1503], ["C", 0.1667, 0.3333, 0.1503], ["C", 0.3333, 0.6667, 0.1503], ["C", 0.3333, 0.1667, 0.1503], ["C", 0.5, 0.5, 0.1503], ["C", 0.6667, 0.8333, 0.1503], ["C", 0.5, 1.0, 0.1503], ["C", 0.6667, 0.3333, 0.1503], ["C", 0.8333, 0.6667, 0.1503], ["C", 0.8333, 0.1667, 0.1503], ["Si", 1.0, 0.5, 0.1851], ["Si", 0.1667, 0.8333, 0.1851], ["Si", 0.0, 0.0, 0.1851], ["Si", 0.1667, 0.3333, 0.1851], ["Si", 0.3333, 0.6667, 0.1851], ["Si", 0.3333, 0.1667, 0.1851], ["Si", 0.5, 0.5, 0.1851], ["Si", 0.6667, 0.8333, 0.1851], ["Si", 0.5, 1.0, 0.1851], ["Si", 0.6667, 0.3333, 0.1851], ["Si", 0.8333, 0.6667, 0.1851], ["Si", 0.8333, 0.1667, 0.1851], ["C", 0.1667, 0.6667, 0.1967], ["C", 0.3333, 0.0, 0.1967], ["C", 0.1667, 0.1667, 0.1967], ["C", 0.3333, 0.5, 0.1967], ["C", 0.5, 0.8333, 0.1967], ["C", 0.5, 0.3333, 0.1967], ["C", 0.6667, 0.6667, 0.1967], ["C", 0.8333, 0.0, 0.1967], ["C", 0.6667, 0.1667, 0.1967], ["C", 0.8333, 0.5, 0.1967], ["C", 0.0, 0.8333, 0.1967], ["C", 0.0, 0.3333, 0.1967], ["H", 0.1667, 0.6667, 0.2164], ["H", 0.3333, 0.0, 0.2164], ["H", 0.1667, 0.1667, 0.2164], ["H", 0.3333, 0.5, 0.2164], ["H", 0.5, 0.8333, 0.2164], ["H", 0.5, 0.3333, 0.2164], ["H", 0.6667, 0.6667, 0.2164], ["H", 0.8333, 0.0, 0.2164], ["H", 0.6667, 0.1667, 0.2164], ["H", 0.8333, 0.5, 0.2164], ["H", 0.0, 0.8333, 0.2164], ["H", 0.0, 0.3333, 0.2164], ["O", 0.5755, 0.3683, 0.617], ["Ba", 0.8644, 0.583, 0.9472], ["Ga", 0.5784, 0.2111, 0.6034], ["Ba", 0.7374, 0.4834, 0.5633], ["O", 0.949, 0.0818, 0.6784], ["O", 0.6037, 0.7611, 0.7348], ["O", 0.5342, 0.4933, 0.5343], ["Ba", 0.5246, 0.6925, 0.8843], ["Ba", 0.8057, 0.895, 0.9344], ["O", 0.7984, 0.2911, 0.6592], ["O", 0.9054, 0.4592, 0.9111], ["Ba", 0.5127, 0.8984, 0.8281], ["O", 0.832, 0.713, 0.6549], ["O", 0.8796, 0.5186, 0.8379], ["O", 0.6589, 0.1137, 0.7925], ["Ba", 0.878, 0.5127, 0.6269], ["Ba", 0.0377, 0.3286, 0.9346], ["O", 0.5176, 0.0618, 0.6256], ["Ba", 0.3849, 0.7956, 0.6395], ["Ba", 0.5288, 0.2237, 0.6614], ["O", 0.6421, 0.8283, 0.97], ["Ba", 0.1828, 0.0938, 0.5647], ["O", 0.5974, 0.9598, 0.8997], ["O", 0.9009, 0.7065, 0.7849], ["Ba", 0.7819, 0.0909, 0.6296], ["Ba", 0.5886, 0.949, 0.5666], ["O", 0.5625, 0.1122, 0.8571], ["Ba", 0.578, 0.5938, 0.6317], ["O", 0.6599, 0.3101, 0.5316], ["Ba", 0.0309, 0.9074, 0.6288], ["Ba", 0.0506, 0.6812, 0.6877], ["O", 0.1235, 0.6162, 0.6466], ["O", 0.9836, 0.4895, 0.5362], ["O", 0.9467, 0.1013, 0.9071], ["O", 0.5497, 0.1475, 0.7085], ["O", 0.8524, 0.6765, 0.5341], ["Ba", 0.9677, 0.279, 0.5627], ["O", 0.0167, 0.5022, 0.9693], ["Ba", 0.7076, 0.4187, 0.8839], ["O", 0.1814, 0.3327, 0.5364], ["O", 0.5019, 0.1964, 0.9076], ["Ba", 0.6459, 0.1426, 0.9409], ["Ga", 0.4751, 0.036, 0.8885], ["Ba", 0.876, 0.7565, 0.8303], ["Ba", 0.4324, 0.3833, 0.9349], ["O", 0.5297, 0.7461, 0.6016], ["O", 0.9642, 0.0612, 0.601], ["O", 0.9521, 0.8208, 0.7191], ["Ba", 0.7404, 0.8265, 0.6888], ["O", 0.3463, 0.1829, 0.5311], ["Ba", 0.8251, 0.2223, 0.7008], ["Ga", 0.4138, 0.9639, 0.6984], ["O", 0.2031, 0.3656, 0.9694], ["Ba", 0.5334, 0.9363, 0.7584], ["O", 0.4831, 0.9971, 0.5315], ["O", 0.9946, 0.0113, 0.5343], ["O", 0.4619, 0.1395, 0.5758], ["O", 0.6456, 0.8153, 0.5348], ["O", 0.9957, 0.971, 0.968], ["O", 0.7122, 0.8393, 0.8456], ["O", 0.3464, 0.1752, 0.9685], ["Ba", 0.3646, 0.6344, 0.7088], ["O", 0.3068, 0.7898, 0.7871], ["O", 0.5139, 0.8841, 0.6823], ["O", 0.2963, 0.6594, 0.8462], ["O", 0.1747, 0.8763, 0.5339], ["Ba", 0.8161, 0.0914, 0.8719], ["O", 0.4668, 0.9655, 0.9693], ["Ba", 0.8306, 0.8372, 0.5651], ["Ba", 0.1557, 0.6308, 0.8874], ["O", 0.2775, 0.9751, 0.6766], ["O", 0.3297, 0.68, 0.5355], ["Ba", 0.3948, 0.5416, 0.5609], ["Ba", 0.1272, 0.3901, 0.6598], ["Ba", 0.1388, 0.7021, 0.5616], ["O", 0.8477, 0.1637, 0.9683], ["O", 0.0782, 0.4616, 0.7009], ["Ba", 0.2213, 0.9902, 0.9374], ["O", 0.9574, 0.7271, 0.5946], ["O", 0.1494, 0.8035, 0.9692], ["O", 0.3058, 0.5529, 0.9139], ["O", 0.517, 0.5314, 0.9704], ["Ba", 0.749, 0.6598, 0.7482], ["Ba", 0.1344, 0.0579, 0.7025], ["Ba", 0.3611, 0.6839, 0.9542], ["O", 0.3983, 0.5455, 0.6659], ["Ba", 0.1282, 0.5773, 0.8157], ["O", 0.7704, 0.2682, 0.5956], ["Ba", 0.1383, 0.8163, 0.7611], ["Ba", 0.6843, 0.3174, 0.8134], ["O", 0.7967, 0.1354, 0.5343], ["Ga", 0.4914, 0.1603, 0.5427], ["O", 0.2902, 0.8914, 0.8965], ["O", 0.6687, 0.5998, 0.909], ["O", 0.2967, 0.8363, 0.7228], ["O", 0.6757, 0.3546, 0.9684]]}, "definitions": "The barrier for holes is the channel's valence edge less the insulator's, and that for electrons is the insulator's conduction edge less the channel's. By our own rule, the glass's valence edge passes over one filled level for every 20 anions, which in oxides usually puts it 0.2 to 0.7 eV under the highest, and with nitrogen can put it further. Its conduction edge passes over up to as many empty levels that are spread over fewer than ten atoms.", "run_times": ["r²SCAN and HSE06 on the channel's crystal (8 atoms): 8 s on 16 vCPUs (Intel Xeon).", "melt, quench and vibrations of the glass with PET-MAD, 6 runs (92 atoms): 1,578 to 1,621 s each on 4 vCPUs (AMD EPYC).", "r²SCAN relaxation of the glass in the DFT code, 6 runs (92 atoms): 370 to 1,629 s each on 16 vCPUs (Intel Xeon).", "levels of the glass in the DFT code, once with HSE06 and twice with dielectric-dependent PBE0, 6 runs (92 atoms): 443 to 630 s each on 16 vCPUs (Intel Xeon).", "melt and quench of the insulator on the channel with PET-MAD, 10 runs (264 atoms): 776 to 1,797 s each on 16 vCPUs (AMD EPYC, Intel Xeon).", "r²SCAN relaxation of the stack in the DFT code, 10 runs (360 atoms): 329 to 662 s each on 16 vCPUs (Intel Xeon)."]}